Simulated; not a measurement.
{"series": "Crystals of Cr with 6 ligands bound by 1 C", "what_changes": "the ligands, or the crystal's form", "about": "These values are gathered from the members' own records, and the series may have further members that aren't given here. A pair of members is compared in the methods that have both. The methods disagree on it if two put it in opposite orders, each by more than any stated margin, and it's otherwise too close to tell if one is within that margin. Signs are counted likewise. A percentage is null where the mean size is within the margin. Agreement between methods doesn't show that they're right.", "quantities": [{"quantity": "the static energy of sublimation, in kJ/mol", "methods_and_checks": ["Plane-wave PAW DFT in VASP 6.6.1, at 520 eV, without spin–orbit coupling. rev-vdW-DF2 relaxed the crystal, with its cell and in its starting symmetry unless a mode at Γ proved clearly unstable, and the free molecule. r²SCAN-D4, r²SCAN+rVV10 and, in all but the dearest crystals, PBE0-D4 are single points on those structures. The compound is taken to stay this crystal and to evaporate whole: melting, other crystal forms, the loss of a ligand and decomposition weren't calculated, so a value doesn't show that it can be sublimed. In a check against measurements, rev-vdW-DF2 met our marks for enthalpies and temperatures, but missed our mark for changes between like compounds. They're mostly halides, carbonyls, cyclopentadienyls and β-diketonates, with no amide or alkoxide. Some vibrations, single points and gases' shapes were redone after its first scores. On 69 measured crystals the enthalpy's mean error was 13% in rev-vdW-DF2, 13% in r²SCAN-D4, 19% in r²SCAN+rVV10 and 11% in PBE0-D4, with biases of +8%, +3%, +17% and +3%. Part of that is the measurements', as two of one compound differ by 13% on average, in the 39 that have several. In rev-vdW-DF2 the change between 92 like pairs was off by 14 kJ/mol (81% of its mean size), with the right sign in 40 of the 53 changes of 10 kJ/mol or more. On 29, the kelvins at which a measured pressure is reached were off by 8%, 12%, 8% and 12%, in that order of methods, and the pressures by a mean 1.0, 1.6, 1.0 and 1.7 powers of ten. For the 16 metal-organics, hypothetical packings included, log10 of the calculated pressure over the measured one averaged +1.2, +1.9, +0.1 and +2.4, and 9 M(acac)3's entropies of sublimation were 12 to 20% too high, which r²SCAN+rVV10's high enthalpies offset. Hypothetical packings were off by 24% in 25 enthalpies and 15% in 6 temperatures, in rev-vdW-DF2. The worst temperature, ZrBr4's, was off by -44%."], "members": [{"member": "Cr(CO)6 in Pnma, COD 2204095", "rev-vdW-DF2": 71.6, "r²SCAN-D4": 76.2, "r²SCAN+rVV10": 84.4, "PBE0-D4": 74.7}, {"member": "Cr(C2HF2N)(CO)5 (C2HF2N is [C-]#[N+]C(F)F) in P-1, COD 2004267", "note": "Free Cr(C2HF2N)(CO)5 has 2 modes under 15 cm⁻¹ in size. Unless it's only a group's turning, such a mode swings too far in the harmonic model, and each may overstate the pressure two to four times.", "rev-vdW-DF2": 88.5, "r²SCAN-D4": 92.8, "r²SCAN+rVV10": 104.7, "PBE0-D4": 87.5}, {"member": "Cr(C5H8N2)(CO)5 (C5H8N2 is Cn1[c-][n+](C)cc1) in Cc, COD 4114805", "rev-vdW-DF2": 108.8, "r²SCAN-D4": 106.2, "r²SCAN+rVV10": 117.8, "PBE0-D4": 103.3}], "agreement": {"margin": 2.0, "all methods": {"on_each_member's_sign": {"agree": 3, "disagree": 0}, "on_each_pair's_order": {"agree": 3, "disagree": 0}}, "r²SCAN-D4 against rev-vdW-DF2": {"on_each_member's_sign": {"agree": 3, "disagree": 0}, "on_each_pair's_order": {"agree": 3, "disagree": 0}, "mean_difference": 2.1, "mean_absolute_difference_as_percent_of_the_mean_size": 4.3, "mean_absolute_difference_in_changes_between_members_as_percent_of_their_mean_size": 19.4}, "r²SCAN+rVV10 against rev-vdW-DF2": {"on_each_member's_sign": {"agree": 3, "disagree": 0}, "on_each_pair's_order": {"agree": 3, "disagree": 0}, "mean_difference": 12.7, "mean_absolute_difference_as_percent_of_the_mean_size": 14.1, "mean_absolute_difference_in_changes_between_members_as_percent_of_their_mean_size": 19.4}, "PBE0-D4 against rev-vdW-DF2": {"on_each_member's_sign": {"agree": 3, "disagree": 0}, "on_each_pair's_order": {"agree": 3, "disagree": 0}, "mean_difference": -1.13, "mean_absolute_difference_as_percent_of_the_mean_size": 3.6, "mean_absolute_difference_in_changes_between_members_as_percent_of_their_mean_size": 23.1}}}, {"quantity": "the temperature at which the crystal's vapour pressure is 133 Pa, in K", "methods_and_checks": ["Plane-wave PAW DFT in VASP 6.6.1, at 520 eV, without spin–orbit coupling. rev-vdW-DF2 relaxed the crystal, with its cell and in its starting symmetry unless a mode at Γ proved clearly unstable, and the free molecule. r²SCAN-D4, r²SCAN+rVV10 and, in all but the dearest crystals, PBE0-D4 are single points on those structures. The compound is taken to stay this crystal and to evaporate whole: melting, other crystal forms, the loss of a ligand and decomposition weren't calculated, so a value doesn't show that it can be sublimed. Every method shares rev-vdW-DF2's harmonic vibrations. The crystal has no thermal expansion or disorder, which overstates the entropy of sublimation and the pressure. The gas is ideal, with one conformer and any mirror image. Above its melting point the real pressure is the liquid's, which is lower. In a check against measurements, rev-vdW-DF2 met our marks for enthalpies and temperatures, but missed our mark for changes between like compounds. They're mostly halides, carbonyls, cyclopentadienyls and β-diketonates, with no amide or alkoxide. Some vibrations, single points and gases' shapes were redone after its first scores. On 69 measured crystals the enthalpy's mean error was 13% in rev-vdW-DF2, 13% in r²SCAN-D4, 19% in r²SCAN+rVV10 and 11% in PBE0-D4, with biases of +8%, +3%, +17% and +3%. Part of that is the measurements', as two of one compound differ by 13% on average, in the 39 that have several. In rev-vdW-DF2 the change between 92 like pairs was off by 14 kJ/mol (81% of its mean size), with the right sign in 40 of the 53 changes of 10 kJ/mol or more. On 29, the kelvins at which a measured pressure is reached were off by 8%, 12%, 8% and 12%, in that order of methods, and the pressures by a mean 1.0, 1.6, 1.0 and 1.7 powers of ten. For the 16 metal-organics, hypothetical packings included, log10 of the calculated pressure over the measured one averaged +1.2, +1.9, +0.1 and +2.4, and 9 M(acac)3's entropies of sublimation were 12 to 20% too high, which r²SCAN+rVV10's high enthalpies offset. Hypothetical packings were off by 24% in 25 enthalpies and 15% in 6 temperatures, in rev-vdW-DF2. The worst temperature, ZrBr4's, was off by -44%."], "members": [{"member": "Cr(CO)6 in Pnma, COD 2204095", "rev-vdW-DF2": 270.0, "r²SCAN-D4": 289.0, "r²SCAN+rVV10": 322.0, "PBE0-D4": 283.0}, {"member": "Cr(C2HF2N)(CO)5 (C2HF2N is [C-]#[N+]C(F)F) in P-1, COD 2004267", "note": "Free Cr(C2HF2N)(CO)5 has 2 modes under 15 cm⁻¹ in size. Unless it's only a group's turning, such a mode swings too far in the harmonic model, and each may overstate the pressure two to four times.", "rev-vdW-DF2": 255.0, "r²SCAN-D4": 268.0, "r²SCAN+rVV10": 305.0, "PBE0-D4": 252.0}, {"member": "Cr(C5H8N2)(CO)5 (C5H8N2 is Cn1[c-][n+](C)cc1) in Cc, COD 4114805", "rev-vdW-DF2": 360.0, "r²SCAN-D4": 351.0, "r²SCAN+rVV10": 391.0, "PBE0-D4": 341.0}], "agreement": {"margin": 5.0, "all methods": {"on_each_member's_sign": {"agree": 3, "disagree": 0}, "on_each_pair's_order": {"agree": 3, "disagree": 0}}, "r²SCAN-D4 against rev-vdW-DF2": {"on_each_member's_sign": {"agree": 3, "disagree": 0}, "on_each_pair's_order": {"agree": 3, "disagree": 0}, "mean_difference": 7.67, "mean_absolute_difference_as_percent_of_the_mean_size": 4.6, "mean_absolute_difference_in_changes_between_members_as_percent_of_their_mean_size": 26.7}, "r²SCAN+rVV10 against rev-vdW-DF2": {"on_each_member's_sign": {"agree": 3, "disagree": 0}, "on_each_pair's_order": {"agree": 3, "disagree": 0}, "mean_difference": 44.3, "mean_absolute_difference_as_percent_of_the_mean_size": 15.0, "mean_absolute_difference_in_changes_between_members_as_percent_of_their_mean_size": 20.0}, "PBE0-D4 against rev-vdW-DF2": {"on_each_member's_sign": {"agree": 3, "disagree": 0}, "on_each_pair's_order": {"agree": 3, "disagree": 0}, "mean_difference": -3.0, "mean_absolute_difference_as_percent_of_the_mean_size": 4.0, "mean_absolute_difference_in_changes_between_members_as_percent_of_their_mean_size": 30.5}}}]}